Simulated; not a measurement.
{"formula": "Cu3Au", "space_group": "Pm-3m", "property": "relaxed structure and ground state", "method": {"name": "BLYP", "program": "dft", "in_general": "The crystal is relaxed with density functional theory in a plane-wave PAW code, using BLYP, a GGA functional, with spin. DFT starts from a learned potential's guess (PET-MAD or PET-OMat) where that lies near the starting structure, and from the starting structure too where the guess goes far. A few collinear magnetic orders are tried wherever a moment survives, and the relaxation keeps the starting symmetry unless such an order lowers it. All this is at 0 K, for perfectly ordered crystals, without zero-point energy, spin–orbit coupling, a Hubbard U or long-range dispersion forces."}, "values": {"volume_Å3_per_atom": 14.42, "density_g_per_cm3": 11.16, "formation_energy_eV_per_atom": -0.039, "band_gap_eV": 0.0, "magnetic_order": "none"}, "structure": {"cell": {"a": 3.864}, "sites": [["Cu", "3c", 0, 0.5, 0.5], ["Au", "1a", 0, 0, 0]], "relaxed_in": "BLYP", "starting_structure": "a measured one from the Crystallography Open Database", "before_relaxation": {"space_group": "Pm-3m", "cell": {"a": 3.74}, "sites": [["Cu", "3c", 0, 0.5, 0.5], ["Au", "1a", 0, 0, 0]]}}, "measured": ["Measured at an unlisted temperature: a = 3.740 Å (Crystal Structures, page 89, 1973; COD 9013496). The relaxed volume is 10.3% larger."], "notes_on_the_results": {"notes": ["Relaxed Cu₃Au: space group Pm-3m, 4 atoms in the primitive cell, 14.42 Å³ per atom, 11.16 g/cm³", "Neighbours: Cu has 8 Cu at 2.73 Å and 4 Au at 2.73 Å [cuboctahedron]. Au has 12 Cu at 2.73 Å [cuboctahedron]. The shortest Au–Au distance is 3.86 Å.", "Formation energy: −0.039 eV per atom, from fcc Cu (space group Fm-3m) and fcc Au (space group Fm-3m).", "Magnetism: no moments. No lower state came from starting with parallel spins.", "Band gap (BLYP): none, so it is a metal. The density of states at the Fermi level, averaged over about 0.1 eV, is 0.29 per eV per atom."]}, "run_times": {"this_calculation": ["BLYP single point, 4 runs (4 atoms): from 2 s (256 k-points, spin-polarised) to 3 s (9×9×9 k-mesh, spin-polarised, light settings) on 4 vCPUs (AMD EPYC), summing to 9 s.", "BLYP relaxation, 2 runs (4 atoms): 9 s (3,456 k-points, 3 steps) and 12 s (686 k-points, 7 steps) on 4 vCPUs (AMD EPYC).", "BLYP single point with band energies (4 atoms, 686 k-points, bands at 140 k-points): 7 s on 4 vCPUs (AMD EPYC).", "Together these used 2.5 vCPU-minutes."]}}